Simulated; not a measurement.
{"formula": "MnCoIr6", "space_group": "P4/mmm", "property": "plasma frequency and Fermi velocity", "method": {"name": "r²SCAN", "program": "Our DFT code and BoltzTraP2 26.3.1", "known_error": "In our tests on 28 metals, its plasma frequencies missed the measured ones by 13% in the median and were mostly too high, most of all in the magnets Fe and FeSn, at 1.7 and 2.6 times the measured."}, "notes": ["BoltzTraP2 interpolated the bands from 1125 irreducible k-points. The sums over the Fermi surface are at 300 K, without spin–orbit coupling. The plasma frequency is Drude's, unscreened. All electrons are taken to have one mean free path λ, which isn't calculated. Correlations that make electrons heavier are left out.", "These are the figures of the magnetic order that is given, and can change much with that order.", "The remaining notes are on the crystal's structure and ground state.", "r²SCAN puts the magnetic metals Cr, Fe and Co too low in energy beside many of their compounds, so one that has been made can seem unstable, most of all where that element is among its competing phases.", "r²SCAN can give a metal moments that are too large, or that the real one lacks, and can choose the wrong order."], "structure": {"cell": {"a": 5.383, "c": 3.793}, "sites": [["Mn", "1a", 0, 0, 0], ["Co", "1c", 0.5, 0.5, 0], ["Ir", "2f", 0, 0.5, 0], ["Ir", "4k", 0.2529, 0.2529, 0.5]], "relaxed_in": "r²SCAN", "starting_structure": "a calculated one from the Alexandria database"}, "values": {"plasma_frequency_eV": 5.52, "rms_fermi_velocity_1e5_m_per_s": 4.44, "resistivity_times_mean_free_path_1e-16_ohm_m2": 7.91, "lowest_plasma_frequency_eV": 4.98, "highest_plasma_frequency_eV": 5.76, "resistivity_times_mean_free_path_along_best_axis_1e-16_ohm_m2": 7.29, "resistivity_times_mean_free_path_along_worst_axis_1e-16_ohm_m2": 9.5, "spin_polarisation_of_current_percent": -13}, "ground_state": {"method": "r²SCAN", "program": "our DFT code", "energy_above_hull_meV_per_atom": 35, "magnetic_order": "ferrimagnetic"}, "repeats": [{"of": "a sum over the Fermi surface", "report": ["Fermi surface at 300 K, on the structure that our DFT code relaxed, by BoltzTraP2 on VASP's bands in r²SCAN without spin–orbit coupling.", "The plasma frequency is 5.89 eV in the ab plane and 5.14 along c, with a root mean square of 5.65. The root-mean-square velocity is 4.55 × 10⁵ m/s.", "With one mean free path for all electrons, the resistivity times that path is 7.16 × 10⁻¹⁶ Ω m² in the ab plane and 9.21 along c, with a harmonic mean of 7.73.", "The mean plasma frequency is 3.76 eV for the majority spin and 4.21 eV for the minority spin, which add in squares. In this sum the two have 0.28 and 0.53 states per eV and atom, with root-mean-square velocities of 5.14 and 4.20 × 10⁵ m/s. With one relaxation time, the current's spin polarisation is 11%, in favour of the minority spin.", "Each run chooses its own uniform k-mesh, which here has 108,664 points, so part of any difference from another run may be the mesh's."], "run_times": {"this_calculation": ["BoltzTraP2, band interpolation and Boltzmann transport, 5 runs (8 atoms, 19 bands): from 10 s (80 irreducible k-points) to 80 s (2,907 irreducible k-points) on 4 vCPUs, summing to 2.4 min.", "BoltzTraP2, band interpolation and Boltzmann transport (8 atoms, 19 bands, 7,776 irreducible k-points): 6.1 min on 32 vCPUs (AMD EPYC)."]}}], "notes_on_the_results": {"notes": ["The plasma frequency is 5.76 eV in the ab plane and 4.98 along c, with a root mean square of 5.52.", "The resistivity times λ is 7.29 × 10⁻¹⁶ Ω m² in the ab plane and 9.50 along c, with a harmonic mean of 7.91.", "The mean plasma frequency is 3.65 eV for the majority spin and 4.14 eV for the minority spin, which add in squares. In these sums the two spins have 0.28 and 0.53 states per eV and atom, with root-mean-square velocities of 4.98 and 4.13 × 10⁵ m/s. With one relaxation time, the current's spin polarisation is 13%, in favour of the minority spin."]}, "run_times": {"this_property": ["Our DFT code, r²SCAN single point with band energies, 8 runs (8 atoms, 784 k-points, spin-polarised): from 12 s (bands at 80 k-points) to 22 s (bands at 320 k-points) on 16 vCPUs (AMD EPYC), summing to 2.6 min.", "BoltzTraP2, band interpolation and Boltzmann transport, 4 runs (8 atoms, 19 bands): from 11 s (184 irreducible k-points) to 43 s (1,125 irreducible k-points) on 4 vCPUs (AMD EPYC), summing to 83 s.", "Together these used 48 vCPU-minutes."]}}